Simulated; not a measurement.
{"formula": "Ba2Pd3Ga", "space_group": "Cmcm", "property": "plasma frequency and Fermi velocity", "method": {"name": "r²SCAN", "program": "The DFT code and BoltzTraP2 26.3.1", "known_error": "In our tests on 28 metals, its plasma frequencies missed the measured ones by 13% in the median and were mostly too high, most of all in the magnets Fe and FeSn, at 1.7 and 2.6 times the measured."}, "notes": ["BoltzTraP2 interpolated the bands from 120 irreducible k-points. The sums over the Fermi surface are at 300 K, without spin–orbit coupling. The plasma frequency is Drude's, unscreened. All electrons are taken to have one mean free path λ, which isn't calculated. Correlations that make electrons heavier are left out."], "values": {"plasma_frequency_eV": 2.73, "rms_fermi_velocity_1e5_m_per_s": 4.55, "resistivity_times_mean_free_path_1e-16_ohm_m2": 32.7, "lowest_plasma_frequency_eV": 1.2, "highest_plasma_frequency_eV": 3.66, "resistivity_times_mean_free_path_along_best_axis_1e-16_ohm_m2": 18.8, "resistivity_times_mean_free_path_along_worst_axis_1e-16_ohm_m2": 117}, "structure": {"cell": {"a": 13.146, "b": 8.936, "c": 5.368}, "sites": [["Ba", "8g", 0.1496, 0.1832, 0.25], ["Pd", "4c", 0, 0.913, 0.25], ["Pd", "8e", 0.365, 0, 0], ["Ga", "4c", 0, 0.6354, 0.25]], "relaxed_in": "r²SCAN", "starting_structure": "a calculated one from the Alexandria database"}, "ground_state": {"method": "r²SCAN", "program": "dft", "energy_above_hull_meV_per_atom": 83, "magnetic_order": "none"}, "notes_on_the_results": {"notes": ["The plasma frequency is 3.66 eV along b, 2.74 along c and 1.20 along a, with a root mean square of 2.73. On their own k-mesh, these sums have 0.36 states per eV and atom at the Fermi level.", "The resistivity times λ is 18.8 × 10⁻¹⁶ Ω m² along b, 33.6 along c and 117 along a, with a harmonic mean of 32.7."]}, "run_times": {"this_property": ["r²SCAN single point with band energies, 3 runs (12 atoms, 150 k-points): from 12 s (bands at 52 k-points) to 71 s (bands at 320 k-points) on 16 vCPUs, summing to 1.7 min.", "BoltzTraP2, band interpolation and Boltzmann transport, 2 runs (12 atoms): 6 s (4 bands, 52 irreducible k-points) and 7 s (5 bands, 120 irreducible k-points) on 4 vCPUs (AMD EPYC).", "Together these used 28 vCPU-minutes."]}}